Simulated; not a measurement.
{"formula": "Ba3(AsO4)2", "space_group": "R-3m", "property": "point defect", "of": {"defect": "interstitial H"}, "method": {"name": "DD-RSH-CAM supercell at one k-point, with the atoms held where r²SCAN left them after a search in PBEsol, and corrected for its size", "program": "VASP 6.6.1, with our DFT code for the band gap and the permittivities, and pydefect 0.10.1 for the correction", "known_error": "This sort of defect wasn't checked systematically, but donors' levels deeper than 0.1 eV were 0.4 eV from measured ones on average, and anion vacancies' 0.2 eV."}, "notes": ["Charges from +1 to −1 were calculated, in a supercell of 52 atoms whose images lie 9.7 Å apart. There, at one mean-value k-point, away from Γ, VASP relaxed eleven defect structures with PBEsol, and then, with r²SCAN, the best at each charge that the defect held. A relaxation stops, often at its first step in the second functional, once it is predicted to gain under 4 meV more in the first or 8 meV in the second, and that gain is counted. One that runs out of steps may have up to 50 meV left. The size correction (after Kumagai and Oba) uses a static permittivity of 10 to 23 by axis.", "VASP then ran DD-RSH-CAM on four of the defect's structures and on the perfect cell, with the atoms held. Those are the states that were stable in r²SCAN or might become so, and the hybrid hasn't tested any other charge. The valence-band top is the perfect cell's highest level, moved by r²SCAN's step from its k-point to the true top, and the gap of 8.3 eV is DD-RSH-CAM's by our DFT code. DD-RSH-CAM's share of exact exchange falls from 100% at short range to 30% at long range, which is the inverse of the crystal's electronic permittivity, and is half way between at 0.3 Å.", "Only its likeliest places were calculated, so a lower one may have been missed. Only the nearest neighbours are listed, so longer bonds may be left out.", "In our tests on nine oxides of Zn, Cd or main-group metals, DD-RSH-CAM's gap was always wider than the measured one, by 0.7 eV on average. So this gap may be too wide, and levels may lie nearer one edge or both than is given.", "The remaining notes are on the crystal's structure and ground state.", "The gap in r²SCAN is typically 20 to 30% too narrow, by our tests."], "caution": "Some of these results are doubtful; see the notes after them.", "values": {"host_band_gap_eV": 8.31, "stable_charges": [1, -1], "transition_levels": [{"charges": "+1/-1", "above_valence_band_eV": 5.89, "below_conduction_band_eV": 2.43}]}, "structure": {"cell": {"a": 5.783, "c": 21.291}, "sites": [["Ba", "3a", 0, 0, 0], ["Ba", "6c", 0, 0, 0.2061], ["As", "6c", 0, 0, 0.4071], ["O", "6c", 0, 0, 0.3279], ["O", "18h", 0.1595, 0.8405, 0.5659]], "relaxed_in": "r²SCAN", "starting_structure": "a measured one from the Crystallography Open Database"}, "ground_state": {"method": "r²SCAN", "program": "our DFT code", "energy_above_hull_meV_per_atom": 0, "magnetic_order": "none"}, "notes_on_the_results": {"notes": ["As the Fermi level rises through the gap, the defect's charge goes from +1 to −1. (+1/−1) lies 5.89 eV above the valence-band top and 2.43 eV below the conduction-band bottom. It takes more than one electron at once (negative U), and there the charge 0 lies 0.63 eV higher.", "Counting from the valence-band top, the study from r²SCAN's energies, in HSE06's gap of 6.3 eV, has (+1/−1) at 4.27 eV. That puts (+1/−1) 2.01 eV below HSE06's conduction-band bottom.", "At a charge of +1, it has 1 O at 1.10 Å. At a charge of −1, it has 1 O at 0.99 Å, and one O atom has moved 1.2 Å towards it.", "At a charge of −1, DD-RSH-CAM leaves a force of 1.6 eV/Å, net of any in the perfect cell, on an atom, so that state might gain up to some tenths of an eV by relaxing.", "In r²SCAN the lowest state at a charge of −1 came from the proton's own structure, and lies 0.35 eV below the best from the other starting structures."]}, "run_times": {"this_property": ["Our DFT code, r²SCAN DFPT permittivity and Born charges with their ground state (13 atoms, 4×4×4 k-mesh, further k-points of its own for the field's response): 12 s on 16 vCPUs (AMD EPYC).", "Our DFT code, RPA@r²SCAN dielectric matrix at one q-point with its ground state (13 atoms, 4 k-points, 858 empty bands, 150 eV screening cutoff): 13 s on 16 vCPUs (AMD EPYC).", "Our DFT code, DD-RSH-CAM single point (13 atoms, 25 k-points): 21 s on 16 vCPUs (AMD EPYC).", "Our DFT code, DD-RSH-CAM's screened stand-in single point with band energies (13 atoms, 25 k-points, bands at 1 k-point): 29 s on 16 vCPUs (AMD EPYC).", "Our DFT code, r²SCAN single point (13 atoms, 4×4×4 k-mesh): 7 s on 4 vCPUs (AMD EPYC).", "Our DFT code, HSE06 single point with band energies (13 atoms, 25 k-points, bands at 1 k-point): 20 s on 16 vCPUs (AMD EPYC).", "Our DFT code, r²SCAN single point with band energies (13 atoms, 108 k-points, bands at 4 k-points): 11 s on 4 vCPUs (AMD EPYC).", "Our DFT code, r²SCAN DFPT Γ-point phonons, permittivity and Born charges with their ground state (13 atoms, 4×4×4 k-mesh, further k-points of its own for the field's response): 24 s on 16 vCPUs (AMD EPYC).", "pydefect, finite-size charge corrections, 15 runs: 2 to 5 s each on 4 vCPUs, summing to 45 s.", "Its runs, timed or not, include those on the perfect crystal, and the semilocal search for the defect's structures."]}}